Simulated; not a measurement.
{"material": "amorphous Ga₀.₆Hf₀.₄O₁.₇ on AlGaAs₂", "family": "amorphous insulators on silicon, germanium and other cubic channels", "design": {"channel": "AlGaAs2", "host": "Ga", "guest": "Hf", "share": 0.4, "nitrogen": 0}, "what": "band alignment of amorphous Ga₀.₆Hf₀.₄O₁.₇ and AlGaAs₂(001), as the mean of 10 stacks", "method": "A stack is periodic, with two abrupt interfaces on AlGaAs₂(001), and has no native oxide, interlayer, hydrogen or fixed charge. Both of the channel's faces end in Al and Ga. The insulator has just enough extra anions to take the electrons of the faces' cut bonds. The channel is an unstrained, ordered cell of eight atoms, and not a random alloy. The insulator was melted and quenched between the faces by the learned potential PET-MAD, with every mass set to 25 u, under restraints that keep the channel whole, its back bonds free of anions, the anions apart and the film unpolarised. Then r²SCAN relaxed it for up to about eight steps at one k-point, with the channel's inner planes held, and lined up the two sides by the potentials at their atoms. The insulator's edges are medians over 6 cells of the glass alone, which PET-MAD quenched and r²SCAN relaxed. They are from PBE0 with 1/ε∞ of exact exchange, in one snapshot of PET-MAD's zero-point and 300 K vibrations. The channel's edges are HSE06's at r²SCAN's lattice, with the valence edge raised as spin–orbit coupling raises r²SCAN's. The code is our DFT code, but for the channel's lattice and spin–orbit shift and the glass's ε∞, which are VASP's. The optical permittivity is from r²SCAN in VASP.", "check_against_measurements": {"summary": "This method failed its check, against internal photoemission from one group on 12 channels and photoemission from seven groups on silicon. Between channels, a change in the insulator's conduction edge over the channel's valence edge was 0.68 eV off (root mean square), where 0.5 was allowed and predicting no change gives 0.70. A change of insulator was 0.69 eV off for electrons, against 0.64, and 0.87 for holes, against 0.92. Without silica, both were about twice as far off as predicting no change. Against internal photoemission, the conduction edges of insulators other than silica lay 0.5 eV too low on silicon, on average, and 0.5 eV too high on germanium. Barriers for holes were 0.7 eV too high on average, and Al₂O₃'s and HfO₂'s on silicon 0.9 to 2.3 eV too high. Nine of the alloy channels weren't compared, SiGe among them. The channel's gap, which the barrier for electrons subtracts, is unchecked, as are the density, the permittivity and the bonds.", "properties": {}}, "caveats": ["The potential feels no long-range field, and it sets where the ions near the interface end up, and so the interface's dipole. Melting eight pairs again in r²SCAN moved their mean barriers by up to 0.7 eV, and the standard errors leave that out.", "A stack has a gap if r²SCAN gives it over 0.3 eV at its one k-point. The others are averaged in, and the mean is unsound if they are the majority.", "By our own rule, a cell is partly crystallised if its cations' strongest Bragg peak is over half a perfect crystal's. Glassy ones have 0.15 to 0.4 of it, and some lie between.", "The hybrid's gaps of these glasses can miss those of real films by about 2 eV either way. Silica's is 9.9 eV against a measured 8.9 (Afanas'ev and Stesmans, 2000)."], "percent_of_stacks_with_a_gap": 100.0, "channel_gap_ev": 1.736, "values": {"electron_barrier_ev": 0.3, "hole_barrier_ev": 3.294, "insulator_gap_ev": 5.329, "density_g_cm3": 6.637, "optical_permittivity": 3.591}, "standard_errors_of_sampling": {"electron_barrier_ev": 0.06, "hole_barrier_ev": 0.077, "insulator_gap_ev": 0.068, "density_g_cm3": 0.146, "optical_permittivity": 0.074}, "standard_deviation_between_stacks_ev": 0.174, "with_the_glass_edges_from": {"r2scan": {"electron_barrier_ev": -0.385, "hole_barrier_ev": 2.093}, "hse06": {"electron_barrier_ev": -0.026, "hole_barrier_ev": 2.832}, "dielectric_dependent_pbe0_at_rest": {"electron_barrier_ev": 0.446, "hole_barrier_ev": 3.445}}, "partly_crystallised_but_counted_with_the_rest": {"stacks": "0 of 10", "cells_of_the_glass": "0 of 6"}, "definitions": "The barrier for holes is the channel's valence edge less the insulator's, and that for electrons is the insulator's conduction edge less the channel's. By our own rule, the glass's valence edge passes over one filled level for every 20 anions, which in oxides usually puts it 0.2 to 0.7 eV under the highest, and with nitrogen can put it further. Its conduction edge passes over up to as many empty levels that are spread over fewer than ten atoms.", "run_times": ["r²SCAN and HSE06 on the channel's crystal in our DFT code (8 atoms): 41 s on 16 vCPUs (AMD EPYC).", "melt, quench and vibrations of the glass with PET-MAD, 6 runs (108 atoms): 5,828 to 6,264 s each on 4 vCPUs (AMD EPYC).", "r²SCAN relaxation of the glass in our DFT code, 6 runs (108 atoms): 236 to 1,474 s each on 16 vCPUs (AMD EPYC, Intel Xeon).", "levels of the glass in our DFT code, once with HSE06 and twice with dielectric-dependent PBE0, 6 runs (108 atoms): 441 to 980 s each on 16 vCPUs (AMD EPYC, Intel Xeon).", "melt and quench of the insulator on the channel with PET-MAD, 10 runs (243 atoms): 698 to 1,610 s each on 16 vCPUs (AMD EPYC, Intel Xeon).", "r²SCAN relaxation of the stack in our DFT code, 10 runs (243 atoms): 259 to 1,030 s each on 16 vCPUs (AMD EPYC, Intel Xeon)."]}